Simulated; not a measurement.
{"film": "amorphous In–Ga–Zn oxide (In:Ga:Zn = 1:3:6)", "defect": "two H in an oxygen vacancy", "method": "Plane-wave PAW DFT in VASP 6.6.1, with the potentials In_d, Ga_d_GW, Zn, O and H, at 450 eV, in a periodic amorphous cell of about 72 metal atoms, made self-consistent at the one k-point (¼, ¼, ¼). Each run begins with a rough one in PBEsol, which in a charged cell gives a BRMIX warning, as it starts from neutral atoms. Every run is a single point at a structure that r²SCAN relaxed in our DFT code, in a cell that a learned potential had quenched. A defect's structure is a minimum from a search about one site. It needn't be the lowest there, nor its charge the stable one. The cell has one defect for about 100 O, and a uniform background cancels any charge. Its O are matched to the perfect film's by the least movement, which also names any vacant site, and a distance from the defect is from the nearest of that site and its H. r²SCAN and LAK are meta-GGAs, and HSE06 is a screened hybrid. A quadrupole coupling, as NMR sees it, is C_Q = eQV_zz/h, where V_zz is the largest principal value in size of the electric field gradient at the nucleus, with the atoms at rest and no spin. η is that tensor's asymmetry, from 0 to 1, and near 1 the sign of C_Q means little. Q is 2.85783 for ²H, −25.58 for ¹⁷O, 772 for ¹¹⁵In, 107 for ⁷¹Ga and 122 for ⁶⁷Zn, in mb (Pyykkö, Mol. Phys. 116, 1328, 2018), the last good to 8%. The cores are frozen, so their polarisation is left out. The atoms described are any H, any hydroxyl's O, the nearest metal to any H on metal and, where electrons are trapped, the nearby metal or pair of metals whose spheres gain most s electrons in r²SCAN. Beside an H, those must also match the metals that hold the electrons in our DFT code. If that leaves no O or no metal, the most changed one is added, which is that within 4 Å whose 1s level the defect moves most, up or down. In, Ga and Zn count as bonded to O within 2.65, 2.35 and 2.5 Å, and to H within 2.45, 2.2 and 2.25, and H to O within 1.3.", "film's_making": "The film is modelled by 8 cubic, periodic and stoichiometric cells of 154 atoms, with no surface and no hydrogen of their own. A learned potential cooled each from a melt, at 10 K/ps from 1,900 to 700 K, at no pressure. r²SCAN relaxed the cells to zero pressure, though a cube keeps a shear stress of about 1 GPa, and aged them: it put a vacancy (neutral, and +2) or a proton at each O, or a hydride beside each metal atom, relaxed, undid that and relaxed again, and kept any form that was over 0.04 eV lower with no O–O or metal–metal bond. A wider search can still find lower ones. A sputtered or ALD film isn't made so, and its structure may differ.", "known_errors": "Against PySCF's r²SCAN with all electrons in 11 small molecules, the gradients at In, Ga and Zn were on average 10 to 12% too small with the usual potentials, and 2 to 4% with semicore ones, which free the next s and p shells. With either they were about 4% too small at O, and 3% too large at H. In four cells of amorphous InGaZnO₄, semicore potentials raised In's by 10%, Ga's by 9% and Zn's by 4%. No value here is corrected for that. In five defects' cells with the usual potentials, a cutoff of 600 eV or four k-points moved an element's in r²SCAN by under 1% on average. No larger cell was tried, and no second code has repeated a film.", "lab_check": "Against seven measured couplings of Zn, Ga and O in crystalline oxides and hydroxides, r²SCAN's median miss was 20%, which misses our bar of 15%, LAK's 20% and HSE06's 18%. r²SCAN's were 20 to 26% too small at three Ga, 43% at the one Zn, and up to 17% too large at three O. With semicore potentials, which we tried afterwards, its median miss was 18%. We found none at In or H, or in a film.", "series": "Quadrupole couplings: pairs of H in oxygen vacancies in amorphous In–Ga–Zn oxide (In:Ga:Zn = 1:3:6)", "cell": {"name": "cell 7, site 91", "atoms_with_no_defect": "In7 Ga21 Zn42 O84", "side_Å": 12.59, "film's_density_g/cm³": 5.44}, "charge": "0", "hydrogen_is": "two H on metals", "metals_about_the_vacant_site_in_the_perfect_film": "Zn4", "atoms_within_4_Å_of_the_defect_or_described_below,_by_their_numbers_in_this_cell,_xyz_in_Å": "the vacant site: -0.25 -0.56 -0.22; H 153: 0.00 0.00 0.00; H 154: 0.23 -2.85 0.28; Zn 63: 0.43 0.55 -1.50; Zn 67: 0.96 0.21 1.35; Zn 45: 0.94 -4.41 0.24; Zn 48: 0.48 -2.47 -1.40; O 122: 0.69 -4.50 -1.68; Zn 41: -2.99 -0.18 0.05; O 145: 2.09 -1.41 -1.51; O 100: -0.61 2.32 -1.47; O 148: 2.19 -1.18 1.67; O 116: 2.94 -3.94 0.00; Zn 69: 3.05 -1.89 0.12; O 80: -0.49 0.18 -3.16; O 99: -0.06 0.47 3.01; O 130: 0.27 -3.59 3.31; O 111: -1.01 -2.60 -2.59; O 79: 2.19 1.81 1.32; Zn 35: -1.19 -4.65 -1.88; O 77: -3.06 -1.34 -1.54; O 98: 0.60 -5.89 1.39; O 109: -2.86 -1.11 1.71; O 83: -2.83 1.71 0.06; O 129: 2.06 1.55 -2.09; Ga 11: -1.94 -0.99 -3.17; O 108: -2.64 -4.56 -0.65; In 6: 2.06 -2.44 3.27; Zn 43: -1.62 3.21 -0.14; Zn 52: 3.03 2.03 -0.44; Ga 17: 1.04 -5.26 3.07; Zn 68: -0.82 2.35 2.86; O 141: -0.30 3.56 1.41; In 0: -1.96 -0.34 3.43", "nuclei": [{"nucleus": "²H of atom 153", "is": "an H on metal", "neighbours_(and_how_many_O_each_metal_has)": "Zn at 1.66 Å (3 O), Zn at 1.67 Å (3 O); nearest O at 2.82 and 2.94 Å", "C_Q_MHz": {"r²SCAN": 0.064, "LAK": 0.065, "HSE06": 0.066}, "η": {"r²SCAN": 0.46, "LAK": 0.44, "HSE06": 0.46}}, {"nucleus": "²H of atom 154", "is": "an H on metal", "neighbours_(and_how_many_O_each_metal_has)": "Zn at 1.71 Å (3 O), Zn at 1.74 Å (3 O); nearest O at 2.61 and 2.93 Å", "C_Q_MHz": {"r²SCAN": -0.036, "LAK": -0.036, "HSE06": -0.037}, "η": {"r²SCAN": 0.62, "LAK": 0.63, "HSE06": 0.64}}, {"nucleus": "¹⁷O of atom 109", "is": "the most changed O within 4 Å", "neighbours_(and_how_many_O_each_metal_has)": "Ga at 1.82 Å (4 O), Zn at 1.91 Å (4 O), In at 2.08 Å (4 O)", "from_the_defect_Å": 3.29, "in_the_perfect_film": "Ga at 1.81 Å (4 O), Zn at 1.97 Å (4 O), In at 2.07 Å (4 O)", "moved_from_there_Å": 0.06, "in_the_perfect_film_in_r²SCAN": {"C_Q_MHz": 5.49, "η": 0.27}, "C_Q_MHz": {"r²SCAN": 5.1, "LAK": 4.65, "HSE06": 5.34}, "η": {"r²SCAN": 0.12, "LAK": 0.12, "HSE06": 0.13}}, {"nucleus": "⁶⁷Zn of atom 63", "is": "the nearest metal to an H on metal", "neighbours": "O at 1.93, 2.00 and 2.05 Å; H at 1.66 Å; nearest metal Zn at 2.92 Å", "from_the_defect_Å": 1.66, "in_the_perfect_film": "O at 1.93, 1.94, 1.99 and 2.00 Å; nearest metal Zn at 2.83 Å", "moved_from_there_Å": 0.18, "in_the_perfect_film_in_r²SCAN": {"C_Q_MHz": -14.4, "η": 0.68}, "C_Q_MHz": {"r²SCAN": -13.1, "LAK": -13.6, "HSE06": -14.2}, "η": {"r²SCAN": 0.4, "LAK": 0.42, "HSE06": 0.43}}, {"nucleus": "⁶⁷Zn of atom 45", "is": "the nearest metal to an H on metal", "neighbours": "O at 1.91, 1.95 and 2.08 Å; H at 1.71 Å; nearest metal Zn at 2.58 Å", "from_the_defect_Å": 1.71, "in_the_perfect_film": "O at 1.87, 1.90, 2.06 and 2.14 Å; nearest metal Zn at 2.80 Å", "moved_from_there_Å": 1.01, "in_the_perfect_film_in_r²SCAN": {"C_Q_MHz": -30.1, "η": 0.87}, "C_Q_MHz": {"r²SCAN": -21.6, "LAK": -21.8, "HSE06": -22.6}, "η": {"r²SCAN": 0.6, "LAK": 0.59, "HSE06": 0.59}}], "other_atoms_within_4_Å": {"columns": "the atom (and its neighbours), its distance from the defect in Å, C_Q in MHz in the perfect film in r²SCAN, the same here in r²SCAN, LAK and HSE06, and η here in r²SCAN", "rows": ["Zn 67 (3 O and 1 H, was 4 O) 1.67 15.4 -10.2 -10.2 -10.5 0.88", "Zn 48 (3 O and 1 H, was 4 O) 1.74 28.0 24.5 25.1 25.3 0.68", "O 122 (Zn4) 2.61 -1.95 1.82 1.74 1.90 0.56", "Zn 41 (4 O) 2.77 9.4 38.6 39.4 39.1 0.23", "O 145 (GaZn2) 2.80 4.00 3.39 3.26 3.47 0.25", "O 100 (InZn3) 2.82 -1.28 -1.34 -1.25 -1.39 0.92", "O 148 (InZn2) 2.93 4.46 4.53 4.19 4.76 0.45", "O 116 (GaZn3) 2.94 -2.33 -2.09 -2.04 -2.18 0.93", "Zn 69 (4 O) 2.99 18.4 19.0 19.2 19.4 0.31", "O 80 (GaZn3) 3.04 3.08 4.07 3.94 4.15 0.38", "O 99 (InZn3) 3.05 1.16 -1.66 -1.55 -1.77 0.72", "O 130 (InGaZn) 3.11 3.36 3.42 3.13 3.58 0.27", "O 111 (GaZn3) 3.13 2.37 2.74 2.54 2.85 0.37", "O 79 (GaZn3) 3.14 1.19 -0.98 -0.93 -1.07 0.74", "Zn 35 (4 O) 3.16 -26.5 31.1 31.5 31.8 0.75", "O 77 (Ga2Zn2) 3.20 3.46 3.29 3.17 3.36 0.69", "O 98 (GaZn2) 3.26 5.44 5.05 4.71 5.21 0.25", "O 83 (GaZn2) 3.30 5.05 5.08 4.73 5.28 0.25", "O 129 (InGaZn2) 3.32 -3.51 -3.44 -3.31 -3.56 0.64", "Ga 11 (5 O) 3.42 -7.9 -7.9 -8.0 -8.3 0.89", "O 108 (GaZn2) 3.46 4.94 4.95 4.69 5.06 0.41", "In 6 (5 O) 3.53 167 -183 -180 -194 0.97", "Zn 43 (4 O) 3.60 25.0 26.0 26.3 26.7 0.87", "Zn 52 (4 O) 3.67 27.8 27.5 27.9 27.8 0.51", "Ga 17 (4 O) 3.77 19.4 15.8 15.8 16.6 0.75", "Zn 68 (4 O) 3.79 16.6 17.5 17.7 17.7 0.61", "O 141 (GaZn3) 3.84 2.83 3.01 2.88 3.12 0.71", "In 0 (4 O) 3.96 -272 -279 -275 -298 0.72"]}, "run_times": ["r²SCAN ground state, with core levels and field gradients, in VASP, 2 runs (154 to 155 atoms): 504 to 640 s each on 16 vCPUs (AMD EPYC, Intel Xeon).", "LAK ground state, with core levels and field gradients, in VASP (155 atoms): 693 s on 16 vCPUs (AMD EPYC).", "HSE06 ground state, with core levels and field gradients, in VASP (155 atoms): 2,682 s on 16 vCPUs (AMD EPYC)."]}